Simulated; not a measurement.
{"formula": "Rb3Al2H9", "space_group": "P6_3/mmc", "property": "refractive index and optical absorption", "method": {"name": "r²SCAN by independent particles, moved to HSE06's gap, without excitons, local fields, phonons or spin–orbit coupling", "program": "dft", "known_error": "In our tests on 54 crystals with direct gaps over 1.2 eV, it missed the refractive index measured below the gap by 3% on average, while Abbe numbers were about a quarter too high, and absorption near the edge was often only half the measured."}, "notes": ["Coordinates of k are in the reciprocal axes of the conventional cell.", "The remaining notes are on the crystal's structure and ground state.", "The gap in r²SCAN is typically 20 to 30% too narrow, by our tests."], "values": {"refractive_index_at_long_wavelengths": 1.67, "electronic_permittivity": 2.8, "refractive_index_at_589_nm": 1.7, "refractive_index_at_589_nm_by_polarisation": {"across c": 1.69, "along c": 1.73}, "birefringence_at_long_wavelengths": 0.035, "birefringence_at_589_nm": 0.039, "abbe_number": 30, "onset_of_direct_absorption_at_1_per_μm_eV": 5.08, "onset_above_band_gap_eV": 0.9, "onset_of_direct_absorption_at_10_per_μm_eV": 5.95, "direct_absorption_at_589_nm_per_μm": 0, "efficiency_of_an_ideal_solar_cell_0.5_μm_thick_by_direct_absorption_percent": 0.0}, "structure": {"cell": {"a": 5.937, "c": 14.445}, "sites": [["Rb", "2b", 0, 0, 0.25], ["Rb", "4f", "1/3", "2/3", 0.0797], ["Al", "4f", "1/3", "2/3", 0.6606], ["H", "6h", 0.5376, 0.0752, 0.25], ["H", "12k", 0.1907, 0.3814, 0.6039]], "relaxed_in": "r²SCAN", "starting_structure": "a calculated one from the Alexandria database"}, "ground_state": {"method": "r²SCAN", "program": "dft", "energy_above_hull_meV_per_atom": 0, "magnetic_order": "none"}, "notes_on_the_results": {"notes": ["Every transition is moved up by 0.55 eV, which makes the least direct gap 4.42 eV, as in HSE06. The band gap in HSE06 is 4.19 eV, and without phonons nothing is absorbed between the two.", "The transition across r²SCAN's least direct gap, at a point near k = (0, 0, 0.33), is forbidden or nearly so: its Kane energy 2|p|²/m is under 0.01 eV. The first transition at that point whose mean Kane energy is 1 eV or more lies 1.34 eV higher.", "Direct absorption that is under 1 per μm, but can still matter in a thick piece, begins at the least direct gap of 4.42 eV.", "Some polarisation reaches 1 per μm at 5.05 eV, and at 5.52 eV all of them do, a spread of 0.46 eV. By axis, it is first reached at 5.05 eV across c and 5.52 eV along c. In between, the strongest absorption falls back to 1.8 per μm, at 5.43 eV.", "Up to 11 eV, the mean ε₂, smoothed by 0.1 eV, has a peak of 6.2 at 7.7 eV.", "The onsets share the error of HSE06's gap. In our tests on crystals other than halides to which it gave 4 to 6 eV, HSE06 missed 14 measured band gaps by 0.4 eV on average, nearly always too narrow, and 28 edges of absorption by as much, either way."]}, "run_times": {"this_property": ["HSE06 single point with band energies (28 atoms, 32 k-points, bands at 3 k-points): 25 s on 16 vCPUs (AMD EPYC).", "r²SCAN single point with independent-particle optics (28 atoms, 50 k-points, 133 bands, k·p interpolation between the k-points): 40 s on 4 vCPUs (AMD EPYC).", "r²SCAN single point with independent-particle optics (28 atoms, 50 k-points, 1 k-point for the optics, 51 empty bands): 11 s on 4 vCPUs (AMD EPYC).", "Together these used 10 vCPU-minutes."]}}